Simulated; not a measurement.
{"formula": "Na2PtO2", "space_group": "Immm", "property": "electronic permittivity and Born charges", "method": {"name": "HSE06 perturbation theory, with the ions held, on the structure from r²SCAN", "program": "dft", "known_error": "In our tests of HSE06 on 19 crystals without moments, the electronic permittivity was typically 2% from the measured one, and at worst 35% too low."}, "notes": ["The indices and the reflectance, at normal incidence, hold well below the gap and above the vibrations, and the polarisability is by Clausius and Mossotti's relation. A single permittivity is a mean over directions, and the single index and the reflectance follow from the mean electronic permittivity. The principal indices are listed lowest first, and the birefringence is their spread.", "Tensors have x along a and y in the plane of a and b, and a Born tensor is that of the atom at its site's listed position, with a row for each direction of the field.", "The structure's stability wasn't tested in HSE06.", "The values leave out spin–orbit coupling.", "The remaining notes are on the crystal's structure and ground state.", "In our tests on compounds of Rh, Ir, Pd, Pt or Au with oxygen or a halogen, the gap in r²SCAN was typically 30 to 50% narrower than HSE06's, which may itself be too wide."], "caution": "Some of these results are doubtful; see the notes after them.", "values": {"electronic_permittivity": 3.83, "refractive_index": 1.96, "principal_refractive_indices": [1.812, 1.842, 2.196], "birefringence": 0.384, "reflectance_below_the_gap": 0.105, "electronic_polarisability_Å3_per_formula_unit": 7.84, "electronic_permittivity_tensor": [[4.82, 0, 0], [0, 3.39, 0], [0, 0, 3.28]], "born_charges_e": [{"site": "Na", "mean": 1.16, "tensor": [[1.02, 0, 0], [0, 1.2, 0], [0, 0, 1.25]]}, {"site": "Pt", "mean": 1.11, "tensor": [[3.71, 0, 0], [0, -1.41, 0], [0, 0, 1.03]]}, {"site": "O", "mean": -1.71, "tensor": [[-2.87, 0, 0], [0, -0.5, 0], [0, 0, -1.76]]}]}, "structure": {"cell": {"a": 3.138, "b": 4.571, "c": 9.428}, "sites": [["Na", "4i", 0, 0, 0.3237], ["Pt", "2a", 0, 0, 0], ["O", "4j", 0.5, 0, 0.1401]], "relaxed_in": "r²SCAN", "starting_structure": "a measured one from the Crystallography Open Database"}, "ground_state": {"method": "r²SCAN", "program": "dft", "energy_above_hull_meV_per_atom": 0, "magnetic_order": "none"}, "notes_on_the_results": {"notes": ["Those differ slightly, which adds to the error of any difference between the runs, and can by itself fail a check.", "The field's first k-mesh was too coarse, so HSE06's response is from a finer one."]}, "run_times": {"this_property": ["HSE06 single point (5 atoms, 64 k-points): 7 s on 16 vCPUs (AMD EPYC).", "HSE06 DFPT permittivity and Born charges with their ground state (5 atoms, 64 k-points): 3.0 min on 16 vCPUs (AMD EPYC).", "HSE06 DFPT permittivity and Born charges with their ground state (5 atoms, 243 k-points, further k-points of its own for the field's response): 35 s on 16 vCPUs (AMD EPYC).", "Together these used 59 vCPU-minutes."]}}